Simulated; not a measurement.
{"formula": "K(HF)(H2PO4)", "space_group": "P2_1/c", "property": "Seebeck coefficient against doping and temperature", "of": {"carriers": "holes"}, "method": {"name": "Boltzmann equation at a constant relaxation time, on HSE06's bands with spin–orbit coupling, as our own script fitted them to its levels and r²SCAN's", "program": "The DFT code and BoltzTraP2 26.3.1", "known_error": "In our only tests with gaps over 1 eV in r²SCAN, on three oxides and TiCoSb, whose gaps reach 2.2 eV, it fell short of all 14 measured coefficients, typically by a third. Our checks add no k-points between the lines that a note describes, so a value can occasionally be off by several times what they show, above all where many bands cross near an edge, as in a supercell."}, "notes": ["Each mass is that of one parabolic band with as many holes and the same conductivity or Seebeck coefficient.", "The values without an axis are for grains of all orientations side by side. In so low a symmetry the axes are the conductivity's principal ones, which are found anew at each doping and temperature.", "While one sign of carrier conducts, the coefficient depends on how the relaxation time changes with energy, and not on its length. The second set of values has scattering in proportion to the density of states, which in doped crystals missed measurements by more, nearly always falling short, and sometimes had the wrong sign.", "Doping only moves the Fermi level in the static crystal's bands, which is crude at 10²¹ per cm³. Phonon drag and polarons are left out, and whether the crystal can be so doped or so heated isn't calculated.", "The remaining notes are on the crystal's structure and ground state.", "The gap in r²SCAN is typically 20 to 30% too narrow, by our tests."], "caution": "Some of these results are doubtful; see the notes after them.", "structure": {"cell": {"a": 6.418, "b": 7.573, "c": 9.455, "beta": 101.02}, "sites": [["K", "4e", 0.1519, 0.2263, 0.0474], ["H", "4e", 0.1066, 0.5218, 0.2365], ["H", "4e", 0.3721, 0.6724, 0.4647], ["H", "4e", 0.398, -0.0154, 0.3394], ["P", "4e", 0.3844, 0.7056, 0.1709], ["O", "4e", 0.2009, 0.578, 0.1294], ["O", "4e", 0.3601, 0.6326, 0.564], ["O", "4e", 0.4012, 0.1173, 0.3507], ["O", "4e", 0.4085, 0.7207, 0.8218], ["F", "4e", 0.0351, 0.0286, 0.8164]], "relaxed_in": "r²SCAN", "starting_structure": "a measured one from the Crystallography Open Database"}, "values": {"net_doping_per_cm3": [1e+18, 1e+19, 1e+20, 1e+21], "seebeck_coefficient_microvolt_per_K": {"300 K": [843, 645, 446, 245], "600 K": [863, 664, 466, 265], "900 K": [891, 693, 494, 295]}, "seebeck_coefficient_with_scattering_by_density_of_states_microvolt_per_K": {"300 K": [869, 670, 472, 270], "600 K": [883, 685, 486, 285], "900 K": [930, 732, 534, 336]}, "seebeck_coefficient_by_axis_microvolt_per_K": {"best conducting": {"300 K": [null, null, null, null], "600 K": [null, null, null, null], "900 K": [null, null, null, null]}, "second": {"300 K": [837, 638, 440, 237], "600 K": [854, 656, 457, 256], "900 K": [881, 683, 484, 285]}, "third": {"300 K": [858, 659, 460, 259], "600 K": [867, 669, 470, 268], "900 K": [879, 681, 482, 281]}}, "conductivity_over_relaxation_time_1e18_per_ohm_m_s": {"300 K": [null, null, null, null], "600 K": [null, null, null, null], "900 K": [0.00031, 0.0031, 0.031, 0.3]}, "conductivity_over_relaxation_time_by_axis_1e18_per_ohm_m_s": {"best conducting": {"300 K": [null, null, null, null], "600 K": [null, null, null, null], "900 K": [null, null, null, null]}, "second": {"300 K": [0.00065, 0.0065, 0.065, 0.62], "600 K": [0.00041, 0.0041, 0.041, 0.4], "900 K": [0.00032, 0.0032, 0.032, 0.3]}, "third": {"300 K": [0.0002, 0.002, 0.02, 0.19], "600 K": [0.00015, 0.0015, 0.015, 0.14], "900 K": [0.00012, 0.0012, 0.011, 0.11]}}, "fermi_level_below_the_valence_band_top_eV": {"300 K": [-0.22, -0.16, -0.1, -0.04], "600 K": [-0.47, -0.35, -0.23, -0.1], "900 K": [-0.72, -0.54, -0.36, -0.18]}, "conductivity_mass_in_electron_masses": {"300 K": [null, null, null, null], "600 K": [null, null, null, null], "900 K": [91, 91, 92, 94]}, "seebeck_mass_in_electron_masses": {"300 K": [15, 15, 15, 14], "600 K": [8.7, 8.7, 8.7, 8.3], "900 K": [7.3, 7.3, 7.2, 7.0]}, "highest_power_factor_over_relaxation_time_1e10_W_per_m_K2_s": {"300 K": null, "600 K": null, "900 K": 2.6}, "doping_at_that_power_factor_per_cm3": {"300 K": null, "600 K": null, "900 K": 1e+21}, "seebeck_coefficient_at_that_power_factor_microvolt_per_K": {"300 K": null, "600 K": null, "900 K": 295}, "gap_of_these_bands_eV": 7.79}, "ground_state": {"method": "r²SCAN", "program": "dft", "energy_above_hull_meV_per_atom": 0, "magnetic_order": "none"}, "notes_on_the_results": {"notes": ["The holes are so heavy that they may hop rather than move in bands, which the calculation assumes.", "The bands are r²SCAN's, corrected by a fit to HSE06's own levels at 36 k-points. Near the edges the fit misses a point that is left out of it by about 2 meV, on average.", "The bands have a gap of 7.79 eV, against a gap of 6.62 eV in r²SCAN with spin–orbit coupling.", "Within 0.3 eV of their top, the valence bands have maxima at Γ (one valley), at the zone-boundary point k = (0.5, 0.5, 0) (one valley), at the zone-boundary point k = (0.5, 0, −0.5) (one valley, 0.01 eV lower), at the zone-boundary point k = (0.5, 0, 0) (one valley, 0.03 eV lower) and further off at other points. Here k is in the reciprocal axes of the conventional cell. Valleys with a barrier of under 15 meV between them count as one. Where two bands cross, the interpolation can make the crossing look like a valley.", "The sums count the calculated bands' states within 1.2 eV of the band edges, with BoltzTraP2's limit on the Fermi function's argument (fd._FD_XMAX) set to 60. For the second set, our script finds the mean squared velocity at each energy in bins of 0.005 meV, on up to eight randomly shifted k-meshes.", "BoltzTraP2 interpolated the bands from 330 k-points that symmetry leaves distinct, and misses further points near the edges by about 1 meV. The crystal's lattice planes lie up to 9.3 Å apart, so each k-point near a band edge was put on a line of 12 across the zone, at right angles to those planes. As a check, the sums were repeated with lines of half as many, and with a Fourier series that is smoother from one line to the next, each time with other random shifts. That changes the given tables of Seebeck coefficients and conductivities by 5% or less, with a coefficient's size taken as at least 86 μV/K and at most 500. Any that it changes by over 5%, or doesn't give, is null, as is an axis's coefficient wherever its conductivity is. So is any mass or power factor that rests on one, or itself changes by over 10%, or whose best doping isn't settled.", "The highest power factor is sought among the dopings of 10¹⁷ to 10²¹ per cm³ that give the coefficient the carriers' own sign, and leave the Fermi level within 0.5 eV of the gap. At 900 K it is still rising at one of those limits."]}, "run_times": {"this_property": ["r²SCAN+SOC single point with band energies, 4 runs (40 atoms, 24 k-points): from 18 s (bands at 6 k-points) to 86 s (bands at 74 k-points) on 16 vCPUs (Intel Xeon), summing to 3.5 min.", "Gaussian-process model of a hybrid's correction to the bands, 3 runs: 1 to 2 s each on 4 vCPUs (AMD EPYC), summing to 5 s.", "HSE06+SOC single point with band energies, 4 runs (40 atoms, 12 k-points, light settings): from 92 s (bands at 6 k-points) to 2.5 min (bands at 9 k-points) on 32 vCPUs (Intel Xeon), summing to 8.2 min.", "r²SCAN+SOC single point with band energies, 3 runs (40 atoms, 24 k-points): from 3.0 min to 7.5 min (both of those: bands at 75 k-points) on 16 vCPUs (Intel Xeon), summing to 14 min.", "BoltzTraP2, band interpolation and Boltzmann transport, 3 runs (40 atoms, 14 bands): from 36 s (234 irreducible k-points) to 40 s (330 irreducible k-points) on 4 vCPUs (AMD EPYC), summing to 1.9 min.", "BoltzTraP2, band interpolation and search for valleys (40 atoms, 14 bands, 110 irreducible k-points): 4 s on 4 vCPUs (AMD EPYC).", "Together these used 9.1 vCPU-hours."]}}